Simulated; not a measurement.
{"material": "amorphous SiO₂/largely crystalline HfO₂ with an oxide layer of 75% Ce and 25% Ac", "family": "dipole layers between amorphous silica and largely crystalline hafnia", "design": {"dopant": "Ac", "codopant": "Ce", "share": 75}, "added_cations_1e14_per_cm2": {"Ac": 1.81, "Ce": 5.44}, "method": "Learned potentials made this structure. NEP89 quenched the two films, and PET-MAD relaxed them, and then, with every mass set to 25 u, melted the middle of the stack at 5000 K, held it at 3200 K for 4.5 ps, cooled it to 1400 K in 9 ps and then to 100 K, and relaxed it. r²SCAN at 500 eV (PAW, Γ point, dipole correction) then relaxed it for up to 12 steps, towards 0.12 eV/Å. Atoms tagged 0 stayed where the potentials put them, and those tagged 2 moved as one body. The undoped stacks' and crystalline oxides' values were calculated beforehand in the DFT code, with the same PAW files. A threshold shift is the vacuum step of a blank, which is the same stack with a layer of HfO₂, less this stack's.", "check_against_measurements": "This method missed its check: for six elements, differences between mean shifts were 0.32 V off, where 0.25 was allowed and predicting no change gives 0.44. That supports a large change's direction, and not its size. The other quantities are unchecked. No measured shift was compared for Ac. No measured shift was compared for Ce.", "limits": "There is no silicon channel, gate metal or fixed charge, and the layer was put at the interface by hand. The potentials have no explicit long-range electrostatics. PET-MAD's energies favour large dipoles more than r²SCAN's do, so it probably exaggerates differences between layers. The slab's free faces can set its gap. The melt's height is fixed by an assumed volume for each oxide, which the added thickness mostly repeats.", "note": "This is one small glass. Its step scatters from glass to glass by 0.6 to 1.2 V, depending on the layer, so only the mean of many is a prediction. A state's shares are as the DFT code divides it among the atoms, and another division would give other shares.", "zero_of_the_shifts": "The blank only adds HfO₂ to HfO₂, which should shift nothing, yet its vacuum step lies 0.26 ± 0.05 V from that of the stack with no layer, for an unknown cause. So the zero of these shifts is unsure by about that much, and those from the blank were mostly more negative than the measured ones.", "threshold_shift_of_all_cells_V": {"mean": -0.595, "standard_error": 0.069, "cells": 121, "mean_from_the_stack_with_no_layer": -0.328}, "r2SCAN": {"vacuum_step_hafnia_less_silica_eV": -0.228, "slab_gap_eV": 1.228, "highest_filled_state_shares": {"Si": 0.02, "O": 0.94, "Hf": 0.01, "Ac": 0.0, "Ce": 0.03}, "lowest_empty_state_shares": {"Si": 0.0, "O": 0.05, "Hf": 0.0, "Ac": 0.0, "Ce": 0.95}, "threshold_shift_V": -1.191, "largest_force_left_eV_per_angstrom": 0.291, "dopants": {"Ac": {"effective_coordination_number": 4.23, "oxygen_bond_angstrom": 2.446, "share_of_its_oxygens_on_Si": 0.88, "share_of_its_oxygens_on_Hf": 0.0}, "Ce": {"effective_coordination_number": 4.87, "oxygen_bond_angstrom": 2.199, "share_of_its_oxygens_on_Si": 0.67, "share_of_its_oxygens_on_Hf": 0.26}}, "Si_O_Si_bridges": 37, "oxygens_on_one_Si": 22, "O_O_bonds": 0}, "structure_from_the_learned_potentials": {"cell_angstrom": [10.5, 10.5, 30.0], "elements": "Si O O Si Si Si Si O O Si Si O Si O O O O O O Si O O Si O O O O Si O Si O Si O O O O O O Si O O O Si O Si O Si Si O Si O Si Si O O Si O O O O O O O Si O Si O O O O O O O O O Hf Hf Hf O O O Hf O Hf O Hf O Hf Hf Hf O O O Hf O O Hf Hf O O Hf Hf O O O Hf O O Hf O O Hf O O O O O Hf Hf O O Hf O O Hf O O Hf Hf O O O O O O O O O O O Hf O O O O Ac Ce O O O O Ce O Ce O O O Ce O O O O Ac Ce O O Ce", "tags": "00011000001101010111011001100101111101110100111110001101111001001010101012121222221222212211211211212121112211121121212211221222211121121121112211111111111111111111111", "positions_angstrom": [[0.76, 0.581, 6.089], [4.452, 4.374, 8.255], [8.65, 3.185, 6.978], [5.413, 3.947, 11.727], [9.79, 4.588, 10.759], [4.683, 7.5, 6.789], [5.706, 1.906, 6.182], [0.191, 9.733, 6.796], [2.17, 0.05, 5.437], [8.631, 1.666, 6.389], [5.043, 8.456, 15.602], [2.458, 9.173, 9.99], [9.533, 9.768, 7.938], [10.475, 5.288, 16.963], [4.379, 6.017, 6.176], [9.561, 3.114, 11.361], [1.183, 1.844, 7.014], [0.827, 2.877, 13.501], [0.689, 5.108, 11.362], [10.153, 2.249, 12.646], [5.341, 3.475, 5.917], [5.132, 9.84, 9.596], [7.187, 6.086, 10.839], [3.704, 10.429, 7.692], [3.813, 7.754, 8.145], [1.302, 9.84, 14.587], [8.726, 5.717, 11.266], [9.352, 4.511, 7.582], [2.787, 3.875, 6.278], [0.661, 5.718, 15.592], [4.206, 8.718, 5.798], [6.275, 4.692, 15.523], [9.972, 9.95, 9.486], [6.888, 5.941, 14.749], [6.171, 5.084, 17.114], [8.659, 1.938, 13.291], [7.197, 1.58, 5.639], [8.886, 9.173, 12.064], [3.618, 3.38, 9.332], [6.659, 7.017, 12.014], [8.646, 0.603, 7.632], [4.019, 3.81, 10.845], [1.56, 3.396, 7.226], [2.054, 3.38, 8.771], [3.91, 8.539, 9.616], [0.05, 0.848, 11.903], [0.966, 5.977, 12.738], [2.853, 10.052, 14.054], [2.524, 5.877, 13.062], [7.62, 7.162, 7.937], [9.89, 1.242, 5.396], [4.726, 0.668, 8.722], [7.102, 2.245, 13.8], [6.214, 2.63, 12.393], [8.622, 8.436, 7.934], [0.498, 8.889, 15.681], [7.158, 6.864, 9.433], [3.948, 1.789, 9.554], [4.943, 4.862, 12.932], [9.582, 4.357, 9.178], [0.354, 4.46, 6.947], [0.014, 5.474, 14.039], [4.675, 0.869, 5.462], [4.265, 4.461, 6.631], [9.39, 9.088, 15.495], [3.661, 10.243, 6.067], [4.334, 7.498, 10.763], [8.454, 5.859, 7.353], [0.862, 7.325, 15.403], [5.608, 1.663, 7.799], [6.455, 4.646, 10.694], [6.298, 7.531, 7.05], [4.815, 5.186, 20.932], [6.528, 1.638, 24.602], [7.33, 10.311, 18.834], [5.09, 1.637, 23.076], [6.18, 1.529, 19.282], [10.346, 5.132, 23.072], [6.202, 10.386, 22.789], [8.973, 5.131, 24.54], [3.676, 6.892, 22.596], [10.34, 1.636, 23.073], [4.44, 3.925, 18.778], [5.088, 8.638, 23.082], [3.674, 10.39, 22.594], [7.675, 10.385, 24.174], [8.934, 3.376, 22.588], [3.4, 6.831, 20.403], [7.678, 6.884, 24.174], [7.679, 3.381, 24.172], [2.239, 1.728, 20.808], [7.07, 3.326, 19.099], [3.717, 8.642, 24.554], [0.622, 5.108, 18.992], [7.563, 5.162, 20.735], [8.928, 6.886, 22.589], [3.376, 10.471, 20.498], [8.725, 10.326, 20.497], [1.276, 8.637, 24.601], [10.044, 5.145, 20.839], [2.425, 6.886, 24.178], [8.61, 3.38, 20.507], [6.211, 3.385, 22.781], [10.073, 1.648, 20.983], [10.114, 7.023, 19.005], [3.324, 3.535, 20.445], [0.962, 3.384, 22.781], [6.534, 5.133, 24.602], [0.776, 1.753, 19.357], [10.172, 10.425, 19.066], [9.921, 3.318, 18.998], [2.427, 3.384, 24.175], [7.599, 1.527, 20.755], [2.316, 8.65, 20.314], [0.954, 6.886, 22.788], [4.814, 8.573, 20.9], [0.952, 10.387, 22.788], [8.695, 6.912, 20.482], [2.423, 10.388, 24.178], [8.969, 8.636, 24.544], [2.199, 6.485, 18.535], [6.084, 8.567, 19.21], [3.718, 1.637, 24.55], [3.684, 3.383, 22.592], [6.164, 5.16, 19.216], [6.203, 6.887, 22.79], [1.282, 5.134, 24.601], [10.339, 8.637, 23.074], [5.094, 5.134, 23.077], [2.203, 5.197, 20.698], [7.081, 3.391, 14.922], [10.079, 8.659, 20.944], [8.925, 10.387, 22.587], [7.526, 8.657, 20.715], [4.797, 1.715, 20.812], [6.529, 8.636, 24.604], [1.909, 3.43, 18.854], [5.829, 8.935, 16.939], [1.276, 1.64, 24.602], [4.664, 4.227, 15.398], [0.753, 8.68, 19.034], [2.258, 0.373, 18.744], [3.722, 5.135, 24.546], [8.968, 1.631, 24.547], [3.156, 1.085, 13.664], [8.218, 0.36, 10.98], [3.72, 5.426, 17.092], [4.75, 10.329, 19.047], [5.71, 1.473, 17.27], [2.769, 2.237, 16.135], [0.42, 7.473, 12.414], [4.46, 7.038, 12.88], [1.104, 9.156, 17.136], [3.752, 0.715, 17.095], [5.89, 8.446, 14.227], [2.096, 4.921, 15.602], [6.681, 0.829, 14.397], [0.902, 9.318, 11.459], [3.852, 9.657, 15.345], [8.854, 1.423, 16.877], [4.19, 7.088, 15.682], [7.287, 6.923, 18.948], [8.332, 7.5, 13.766], [2.889, 3.205, 14.266], [4.756, 6.856, 18.866], [3.018, 8.993, 12.848], [7.664, 0.17, 16.346]]}, "structure_after_r2SCAN": {"cell_angstrom": [10.5, 10.5, 30.0], "elements": "Si O O Si Si Si Si O O Si Si O Si O O O O O O Si O O Si O O O O Si O Si O Si O O O O O O Si O O O Si O Si O Si Si O Si O Si Si O O Si O O O O O O O Si O Si O O O O O O O O O Hf Hf Hf O O O Hf O Hf O Hf O Hf Hf Hf O O O Hf O O Hf Hf O O Hf Hf O O O Hf O O Hf O O Hf O O O O O Hf Hf O O Hf O O Hf O O Hf Hf O O O O O O O O O O O Hf O O O O Ac Ce O O O O Ce O Ce O O O Ce O O O O Ac Ce O O Ce", "tags": "00011000001101010111011001100101111101110100111110001101111001001010101012121222221222212211211211212121112211121121212211221222211121121121112211111111111111111111111", "positions_angstrom": [[0.76, 0.581, 6.089], [4.452, 4.374, 8.255], [8.65, 3.185, 6.978], [5.321, 4.079, 11.692], [9.71, 4.728, 10.746], [4.683, 7.5, 6.789], [5.706, 1.906, 6.182], [0.191, 9.733, 6.796], [2.17, 0.05, 5.437], [8.631, 1.666, 6.389], [4.994, 9.134, 15.366], [2.44, 9.245, 9.861], [9.533, 9.768, 7.938], [10.336, 6.112, 16.805], [4.379, 6.017, 6.176], [9.302, 3.352, 11.468], [1.183, 1.844, 7.014], [0.62, 3.237, 13.544], [0.633, 5.216, 11.315], [9.996, 2.494, 12.722], [5.341, 3.475, 5.917], [5.138, 9.846, 9.584], [7.141, 6.263, 10.832], [3.704, 10.429, 7.692], [3.813, 7.754, 8.145], [1.205, 10.458, 14.348], [8.701, 5.931, 11.158], [9.352, 4.511, 7.582], [2.787, 3.875, 6.278], [0.577, 6.362, 15.427], [4.206, 8.718, 5.798], [6.107, 5.194, 15.338], [9.998, 10.037, 9.461], [6.434, 6.426, 14.353], [6.219, 5.791, 16.853], [8.522, 2.103, 13.403], [7.197, 1.58, 5.639], [8.886, 9.496, 12.027], [3.608, 3.388, 9.316], [6.659, 7.284, 11.94], [8.646, 0.603, 7.632], [3.961, 3.872, 10.805], [1.56, 3.396, 7.226], [2.054, 3.38, 8.771], [3.894, 8.567, 9.61], [-0.036, 1.18, 11.873], [0.913, 6.248, 12.573], [2.756, 10.669, 13.813], [2.445, 6.099, 12.988], [7.62, 7.162, 7.937], [9.89, 1.242, 5.396], [4.726, 0.668, 8.722], [6.972, 2.61, 13.791], [6.186, 2.802, 12.308], [8.622, 8.436, 7.934], [0.421, 9.514, 15.447], [7.057, 6.938, 9.39], [3.964, 1.801, 9.56], [4.753, 4.941, 12.89], [9.582, 4.357, 9.178], [0.354, 4.46, 6.947], [-0.07, 5.932, 13.918], [4.675, 0.869, 5.462], [4.265, 4.461, 6.631], [9.312, 9.706, 15.32], [3.661, 10.243, 6.067], [4.259, 7.601, 10.838], [8.454, 5.859, 7.353], [0.724, 7.955, 15.057], [5.608, 1.663, 7.799], [6.373, 4.846, 10.734], [6.298, 7.531, 7.05], [4.819, 6.079, 20.693], [6.508, 2.549, 24.358], [7.282, 11.208, 18.604], [5.07, 2.548, 22.832], [6.133, 2.457, 19.059], [10.325, 6.043, 22.828], [6.182, 11.297, 22.545], [8.952, 6.042, 24.296], [3.656, 7.803, 22.352], [10.32, 2.547, 22.829], [4.491, 4.729, 18.612], [5.067, 9.549, 22.838], [3.654, 11.301, 22.35], [7.655, 11.296, 23.93], [8.914, 4.288, 22.344], [3.41, 7.687, 20.188], [7.658, 7.795, 23.93], [7.658, 4.292, 23.928], [2.217, 2.595, 20.527], [7.099, 4.205, 18.866], [3.696, 9.553, 24.31], [0.592, 5.975, 18.793], [7.57, 6.073, 20.468], [8.908, 7.798, 22.345], [3.348, 11.329, 20.258], [8.686, 11.239, 20.257], [1.256, 9.548, 24.357], [10.033, 6.032, 20.607], [2.405, 7.798, 23.934], [8.611, 4.262, 20.27], [6.191, 4.296, 22.537], [10.07, 2.529, 20.712], [10.181, 7.924, 18.812], [3.307, 4.399, 20.236], [0.941, 4.295, 22.537], [6.513, 6.044, 24.358], [0.778, 2.626, 19.072], [10.086, 11.338, 18.753], [9.928, 4.195, 18.766], [2.407, 4.295, 23.931], [7.563, 2.424, 20.528], [2.312, 9.488, 20.083], [0.934, 7.797, 22.544], [4.797, 9.458, 20.66], [0.932, 11.298, 22.544], [8.702, 7.82, 20.23], [2.403, 11.299, 23.934], [8.948, 9.548, 24.3], [2.261, 7.216, 18.265], [6.05, 9.43, 18.993], [3.698, 2.548, 24.306], [3.663, 4.294, 22.348], [6.202, 6.048, 18.96], [6.183, 7.798, 22.546], [1.261, 6.045, 24.357], [10.319, 9.548, 22.83], [5.074, 6.045, 22.833], [2.195, 6.079, 20.489], [6.982, 3.953, 14.692], [10.061, 9.607, 20.692], [8.904, 11.298, 22.343], [7.507, 9.544, 20.467], [4.76, 2.603, 20.58], [6.508, 9.547, 24.36], [1.93, 4.327, 18.602], [5.703, 9.714, 16.714], [1.255, 2.551, 24.358], [4.51, 4.766, 15.364], [0.736, 9.656, 18.834], [2.186, 1.118, 18.511], [3.702, 6.046, 24.302], [8.948, 2.542, 24.303], [3.085, 1.713, 13.491], [8.195, 0.681, 10.89], [3.63, 6.091, 16.98], [4.734, 11.194, 18.824], [5.614, 2.37, 17.086], [2.662, 2.837, 16.012], [0.448, 7.71, 12.082], [4.606, 7.218, 12.988], [1.059, 9.782, 16.881], [3.834, 1.367, 16.804], [5.89, 8.993, 14.028], [1.986, 5.564, 15.543], [6.376, 1.37, 14.575], [0.933, 9.639, 11.348], [3.77, 10.257, 15.072], [8.938, 2.239, 16.468], [4.158, 7.74, 15.454], [7.315, 7.826, 18.662], [8.334, 7.91, 13.698], [2.708, 3.813, 14.121], [4.77, 7.7, 18.639], [2.881, 9.611, 12.604], [7.813, 0.85, 16.259]]}, "run_times": ["melt and quench of 2 cells with the learned potential PET-MAD, 64 runs (167 atoms): 2,176 to 5,663 s each on 4 vCPUs (AMD EPYC, Intel Xeon).", "r²SCAN relaxation, 126 runs (167 atoms): 623 to 8,731 s each on 16 vCPUs (AMD EPYC, Intel Xeon).", "HSE06 single point, 4 runs (167 atoms): 1,169 to 1,828 s each on 16 vCPUs (AMD EPYC, Intel Xeon).", "r²SCAN relaxation, with no result as it passed its time limit: 21,604 s on 16 vCPUs (Intel Xeon)."]}